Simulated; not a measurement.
{"formula": "Li5AuO4", "space_group": "C2/m", "property": "electric field gradients and quadrupole couplings", "method": {"name": "r²SCAN", "program": "dft", "known_error": "These runs use's own PAW data, which differ from the ground state's."}, "notes": ["The gradients are for atoms at rest. Vzz is the tensor's principal value of largest size. A coupling is the size of eQVzz/h, for the isotope's tabulated quadrupole moment Q (Stone, IAEA, INDC(NDS)-0833, 2021). A site's number counts its element's sites in the structure's order.", "Spin–orbit coupling is left out, which can move the gradients at and beside Au. In our tests it moved some heavy elements' by next to nothing, and Bi's in Bi₂Se₃ by over half.", "The remaining notes are on the crystal's structure and ground state.", "In our tests on compounds of Rh, Ir, Pd, Pt or Au with oxygen or a halogen, the gap in r²SCAN was typically 30 to 50% narrower than HSE06's, which may itself be too wide."], "values": {"sites": {"Li1": {"Vzz_1e21_V_per_m2": 0.39, "asymmetry": 0.1, "isotope": "7Li", "quadrupole_coupling_size_MHz": 0.375, "highest_NQR_line_MHz": 0.188}, "Li2": {"Vzz_1e21_V_per_m2": -0.183, "asymmetry": 0.48, "isotope": "7Li", "quadrupole_coupling_size_MHz": 0.177, "highest_NQR_line_MHz": 0.092}, "Li3": {"Vzz_1e21_V_per_m2": -0.178, "asymmetry": 0.05, "isotope": "7Li", "quadrupole_coupling_size_MHz": 0.172, "highest_NQR_line_MHz": 0.086}, "Au": {"Vzz_1e21_V_per_m2": 22.8, "asymmetry": 0.09, "Vzz_axis": "at 90° to its shortest bond (to O)", "isotope": "197Au", "quadrupole_coupling_size_MHz": 301, "highest_NQR_line_MHz": 151}, "O": {"Vzz_1e21_V_per_m2": 13.2, "asymmetry": 0.12, "isotope": "17O", "quadrupole_coupling_size_MHz": 8.18, "highest_NQR_line_MHz": 2.45}}}, "structure": {"cell": {"a": 4.69, "b": 9.443, "c": 4.686, "beta": 102.51}, "sites": [["Li", "2a", 0, 0, 0], ["Li", "4g", 0, 0.2806, 0], ["Li", "4h", 0, 0.2092, 0.5], ["Au", "2d", 0, 0.5, 0.5], ["O", "8j", 0.2442, 0.3526, 0.7498]], "relaxed_in": "r²SCAN", "starting_structure": "a calculated one from the Materials Project"}, "ground_state": {"method": "r²SCAN", "program": "dft", "energy_above_hull_meV_per_atom": 0, "magnetic_order": "none"}, "notes_on_the_results": {"notes": ["By Löwdin's projections in the DFT code, Au's d orbitals hold 9.02 electrons, and dxy + dx²−y² − (dxz + dyz)/2 − dz² is −0.65, with z along the axis of Vzz. These counts move charge from anions to cations, so they compare only between sites with like neighbours, and to about 0.03 electron. A positive imbalance makes Vzz more positive, but uneven p orbitals, which aren't counted, often outweigh it.", "The gradient at Au is less sure than the known error says. Those of linear gold(I) were 11 to 38% too small, and those of square-planar gold(III) up to 1.9 mm/s off, most of all where the measured one is near zero."]}, "run_times": {"this_property": ["r²SCAN single point with electric field gradients (10 atoms, 420 k-points): 22 s on 4 vCPUs (Intel Xeon).", "r²SCAN single point (10 atoms, 420 k-points): 26 s on 4 vCPUs (Intel Xeon).", "Together these used 3.2 vCPU-minutes."]}}